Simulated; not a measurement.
{"formula": "Bi14O16(SO2)(SO4)4", "space_group": "C2", "property": "refractive index and optical absorption", "method": {"name": "r²SCAN by independent particles, moved to HSE06's gap, without excitons, local fields, phonons or spin–orbit coupling", "program": "dft", "known_error": "In our tests on 54 crystals with direct gaps over 1.2 eV, it missed the refractive index measured below the gap by 3% on average, while Abbe numbers were about a quarter too high, and absorption near the edge was often only half the measured."}, "notes": ["Local fields would lower the index and the absorption most for light polarised perpendicular to its layers. In our tests on four layered semiconductors, that index less the one within the layers was 0.2 to 0.6 too high, so a large birefringence may be half the real one, and a small one many times too small or of the wrong sign. If p, d or f levels of Bi form a band edge, spin–orbit coupling mixes them, which can brighten a weak or forbidden transition, though not one that parity forbids, and can shrink the spread between polarisations.", "The onsets share the error of HSE06's gap. In our tests on 56 compounds of Tl, Pb or Bi, HSE06 without spin–orbit coupling missed the measured gap by 0.5 eV on average, and was usually too wide.", "Coordinates of k are in the reciprocal axes of the conventional cell.", "The remaining notes are on the crystal's structure and ground state.", "The gap in r²SCAN is typically 20 to 30% too narrow, by our tests.", "With spin–orbit coupling a gap in r²SCAN is usually too narrow, so it needn't be nearer the real one than the gap without."], "caution": "Some of these results are doubtful; see the notes after them.", "values": {"refractive_index_at_long_wavelengths": 2.15, "electronic_permittivity": 4.61, "refractive_index_at_589_nm": 2.3, "refractive_index_at_589_nm_by_polarisation": {"at 7° from a": 2.23, "along b": 2.3, "nearly perpendicular to the ab plane": 2.37}, "birefringence_at_long_wavelengths": 0.074, "birefringence_at_589_nm": 0.141, "abbe_number": null, "onset_of_direct_absorption_at_1_per_μm_eV": 2.23, "onset_above_band_gap_eV": 0.14, "onset_of_direct_absorption_at_10_per_μm_eV": 2.88, "direct_absorption_at_589_nm_per_μm": 0, "efficiency_of_an_ideal_solar_cell_0.5_μm_thick_by_direct_absorption_percent": 15.9}, "structure": {"cell": {"a": 21.982, "b": 5.696, "c": 14.94, "beta": 119.12}, "sites": [["Bi", "4c", 0.0084, 0, 0.2019], ["Bi", "4c", 0.0377, 0.5003, 0.3887], ["Bi", "4c", 0.1345, -0.0134, 0.0758], ["Bi", "4c", 0.1459, 0.4237, 0.2573], ["Bi", "4c", 0.1828, 0.9006, 0.4671], ["Bi", "4c", 0.2103, 0.4639, 0.6511], ["Bi", "4c", 0.239, 0.0021, 0.8634], ["S", "2a", 0, 0.7089, 0], ["S", "4c", 0.0922, 0.0084, 0.6221], ["S", "4c", 0.14, 0.51, 0.8852], ["O", "4c", 0.0642, 0.5459, 0.8237], ["O", "4c", 0.0607, 1.079, 0.685], ["O", "4c", 0.065, 0.5538, 0.0659], ["O", "4c", 0.0698, 0.2639, 0.3119], ["O", "4c", 0.0704, 0.7664, 0.3171], ["O", "4c", 0.0719, 0.772, 0.5802], ["O", "4c", 0.0798, 0.1845, 0.5423], ["O", "4c", 0.0972, 0.0662, 0.1805], ["O", "4c", 0.1475, 0.5447, 0.4857], ["O", "4c", 0.1703, 0.6885, 0.971], ["O", "4c", 0.1566, 0.2745, 0.9345], ["O", "4c", 0.1752, 0.5415, 0.8237], ["O", "4c", 0.1718, 0.0075, 0.6895], ["O", "4c", 0.2093, 0.7534, 0.1821], ["O", "4c", 0.2026, 0.2628, 0.1725], ["O", "4c", 0.2298, 0.2216, 0.3831], ["O", "4c", 0.2332, 0.7292, 0.395]], "relaxed_in": "r²SCAN", "starting_structure": "a calculated one from the Open Quantum Materials Database"}, "ground_state": {"method": "r²SCAN", "program": "dft", "energy_above_hull_meV_per_atom": 31, "magnetic_order": "none"}, "notes_on_the_results": {"notes": ["Every transition is moved up by 0.57 eV, which makes the least direct gap 2.20 eV, as in HSE06. The band gap in HSE06 is 2.09 eV, and without phonons nothing is absorbed between the two.", "The transition across r²SCAN's least direct gap, at the zone-boundary point k = (0, 0, 0.5), is weak: its Kane energy 2|p|²/m is 0.04 eV, as a mean over polarisations. The first transition at that point whose mean Kane energy is 1 eV or more lies 2.82 eV higher.", "Some polarisation reaches 1 per μm at 2.21 eV, and at 2.47 eV all of them do, a spread of 0.26 eV. The first polarisation lies along b and the last at 27° from a, 90° apart.", "Up to 9 eV, the mean ε₂, smoothed, has peaks of 2.1 at 3.0 eV and 6.2 at 7.4 eV.", "The mean index rises by 0.1080 from 656 to 486 nm, for an Abbe number of 12.0, which doesn't count, since the crystal absorbs at or near those wavelengths.", "Sunlight (AM1.5G) offers 12.7 mA/cm² above the band gap of 2.09 eV, of which a film 500 nm thick on a mirror, with no reflection at its front, absorbs 9.7 by direct transitions. With only the radiative loss of a perfect absorber with that gap, a film's efficiency would be 15.9%.", "Spin–orbit coupling, which is left out, narrows the least direct gap by 0.46 eV, and may move the onsets by as much. The absorption at 589 nm could then be much stronger. A solar cell's efficiency could be far from this one.", "The remaining notes are on the crystal's structure and ground state.", "The crystal's relaxation moved far from the starting structure.", "The ground state's band edges weren't searched for again with spin–orbit coupling, so its gap with that may be too wide."]}, "run_times": {"this_property": ["HSE06 single point with band energies (53 atoms, 16 k-points, bands at 6 k-points): 3.5 min on 32 vCPUs (AMD EPYC).", "r²SCAN single point with independent-particle optics, 2 runs (53 atoms, 24 k-points): 40 s (1 k-point for the optics, 77 empty bands) and 23 min (169 empty bands) on 16 vCPUs (AMD EPYC).", "Together these used 8.2 vCPU-hours."]}}